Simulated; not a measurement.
{"material": "amorphous B₇₄H₂₆ at 1.725 g/cm³", "family": "covalent amorphous films", "design": {"base": "B", "second": "H", "second_percent": 26, "third": null, "third_percent": 0, "fourth": null, "fourth_percent": 0, "packing": 81}, "nominal_atomic_percent": {"B": 74.0, "H": 26.0}, "method": "One cell of this glass, which learned potentials quenched from the melt and DFT then relaxed. One cell's values scatter about the glass's. Springs hindered gas molecules from forming while it was hot, and where there is Si they also hinder any O from bonding to C or H. The density is an input. So fast a quench leaves far more dangling bonds than a real film has, and the composition may really crystallise or unmix. VASP then calculated the cells in r²SCAN+rVV10 at one k-point, without spin. A cell counts as relaxed if no force is over 0.15 eV/Å. A learned potential proposes how the ions follow a strain or a field, and directions in which it slides are pinned. That can leave one cell's modulus a fifth too high. The moduli are Voigt's averages, an upper bound. Neighbours are counted within 0.4 Å of the sum of their covalent radii but not across four-membered rings, and their means are over the atoms other than hydrogen. The mean bond length averages each kind of bond's median, and leaves out bonds to hydrogen. The formation energy is from the elements' crystals and molecules, whose runs had their own cutoff and k-meshes, with no correction. The electrons' responses are plain r²SCAN's. The spectrum is of independent electrons on a finer mesh, with the empty bands raised by HSE06's shift. The index is at 633 nm, from ε∞ in a finite field, with that spectrum's dispersion. A defect's absorption can pull a cell's index below √ε∞.", "check_against_measurements": {"summary": "Against measurements on deposited films, at their measured densities, this method's mean error, and its root-mean-square error in a change, were: Young's modulus 15% high and 31% (9 cases, and 4 with no value); index 31% high and 76% (10 cases, and 7 with no value); dielectric constant κ 4% low and 23% (13 cases, and 1 with no value). Over amorphous materials of all sorts, they were 1% high and 2% for 50 bond lengths, and 1% high and 13% for 53 coordination numbers. The index did no better than predicting no change. No formation energy or thermal conductivity was compared.", "properties": {"Young's modulus": {"bar": "missed, with an error in a change of 31%, against a bar of 22% and 143% for predicting no change", "least_change_taken_as_resolved": "37%"}, "dielectric constant κ": {"bar": "missed, with an error in a change of 23%, against a bar of 15% and 40% for predicting no change", "least_change_taken_as_resolved": "27%"}, "mean bond length": {"bar": "missed, with an error in a change of 2.7% among films, against a bar of 2% and 22% for predicting no change", "least_change_taken_as_resolved": "4%"}, "mean coordination number": {"bar": "missed, with an error in a change of 13% (15% among films), against a bar of 10% and 69% for predicting no change", "least_change_taken_as_resolved": "17%"}}, "failed": {"refractive index": "an error in a change of 76%, against a bar of 3.5% and 18% for predicting no change"}}, "caution": "Some of these results are doubtful; see the notes after them.", "atoms_in_the_cell": {"B": 89, "H": 31}, "density_g_per_cm3": 1.725, "youngs_modulus_gpa": 135.205, "mean_coordination": 6.045, "mean_bond_length_angstrom": 1.781, "formation_energy_ev_per_atom": 0.083, "pressure_gpa": 0.72, "bulk_modulus_gpa": 76.661, "shear_modulus_gpa": 56.053, "hse06_gap_between_levels_at_gamma_ev": 1.163, "failures": ["It gave no response to a field. Its ε∞ was very uneven or far too large, as a level in the gap can make it, and is left out."], "structure_from_the_learned_potential": {"cubic_cell_side_angstrom": 9.852, "positions_angstrom": {"B": [[9.368, 2.93, 7.424], [4.193, 1.035, 8.182], [3.739, 2.576, 7.431], [2.066, 9.418, 7.222], [9.316, 0.952, 2.565], [3.8, 8.794, 2.98], [7.248, 8.791, 0.801], [4.066, 5.286, 6.352], [8.636, 8.021, 2.052], [2.157, 3.063, 8.036], [7.21, 5.88, 6.392], [8.419, 0.091, 1.201], [4.411, 6.952, 5.941], [5.542, 9.795, 0.867], [8.074, 6.998, 0.775], [2.82, 5.957, 2.822], [4.175, 8.91, 1.297], [2.891, 6.17, 1.079], [4.632, 8.042, 7.277], [5.911, 1.445, 1.965], [6.93, 5.715, 1.043], [0.663, 1.852, 8.314], [5.556, 0.806, 9.081], [8.513, 5.037, 1.526], [6.156, 4.392, 6.562], [1.47, 6.913, 3.446], [3.641, 5.362, 8.182], [8.089, 1.615, 9.737], [8.15, 9.63, 9.365], [0.648, 4.371, 7.202], [2.819, 0.169, 8.766], [0.367, 4.699, 1.64], [9.799, 9.382, 1.99], [0.701, 7.755, 2.077], [3.195, 2.08, 9.036], [7.718, 1.518, 1.94], [6.433, 4.912, 9.472], [2.573, 2.091, 5.975], [3.92, 3.23, 0.448], [3.125, 7.408, 3.669], [6.417, 9.182, 9.161], [1.457, 9.05, 1.398], [2.237, 3.337, 9.755], [5.981, 7.747, 8.357], [8.98, 4.389, 8.237], [7.405, 5.0, 7.937], [1.993, 4.705, 8.618], [6.117, 3.745, 8.255], [8.756, 2.414, 3.151], [6.886, 2.54, 0.879], [1.756, 7.378, 7.209], [1.234, 0.918, 6.301], [4.165, 1.26, 6.441], [1.119, 0.298, 8.368], [9.293, 2.681, 9.246], [4.595, 4.016, 7.5], [0.543, 3.035, 2.475], [7.514, 3.542, 2.365], [0.747, 8.554, 7.729], [3.593, 7.541, 0.347], [5.293, 2.004, 0.446], [1.092, 2.577, 6.889], [1.669, 7.474, 0.494], [8.766, 6.993, 8.982], [4.083, 7.202, 2.142], [7.505, 4.116, 0.654], [7.462, 6.871, 7.767], [0.738, 3.226, 0.624], [6.949, 6.55, 9.326], [7.14, 0.764, 8.39], [3.362, 6.831, 7.32], [2.749, 9.098, 0.321], [3.801, 9.528, 7.257], [3.214, 4.843, 0.053], [6.212, 7.481, 6.453], [6.492, 2.246, 9.033], [9.262, 8.622, 8.575], [2.849, 9.816, 1.957], [1.951, 8.704, 3.191], [0.698, 7.235, 8.881], [1.342, 6.069, 1.871], [9.117, 4.154, 2.949], [4.796, 4.531, 9.176], [4.344, 7.066, 8.753], [5.681, 5.89, 5.581], [6.833, 9.848, 2.152], [2.836, 0.327, 5.887], [9.33, 4.305, 0.125], [0.381, 5.475, 8.697]], "H": [[3.775, 7.409, 4.865], [1.523, 2.85, 3.111], [3.335, 4.767, 5.574], [3.166, 4.909, 3.265], [3.884, 3.276, 1.646], [5.136, 1.398, 5.768], [6.678, 8.359, 5.794], [5.31, 1.749, 2.942], [2.954, 9.665, 4.857], [0.784, 6.619, 4.365], [1.18, 7.023, 6.227], [1.373, 9.352, 3.981], [6.577, 3.816, 3.035], [6.744, 9.351, 3.221], [5.169, 6.794, 2.301], [0.609, 2.174, 1.407], [9.162, 4.696, 4.004], [8.499, 2.533, 6.718], [6.119, 5.786, 1.881], [6.455, 3.512, 5.817], [2.669, 2.77, 5.002], [8.136, 5.793, 5.648], [9.373, 8.643, 7.22], [8.589, 2.196, 4.318], [2.869, 1.133, 2.173], [0.306, 0.607, 5.624], [7.411, 0.799, 7.233], [4.573, 9.292, 3.725], [0.819, 4.977, 6.198], [8.161, 7.807, 3.119], [5.796, 5.725, 4.409]]}}, "structure_relaxed_by_dft": {"cubic_cell_side_angstrom": 9.852, "positions_angstrom": {"B": [[9.486, 2.851, 7.495], [4.186, 1.028, 8.154], [3.768, 2.618, 7.318], [2.028, 9.408, 7.176], [9.287, 0.953, 2.578], [3.756, 8.846, 2.954], [7.26, 8.814, 0.841], [3.829, 5.353, 6.371], [8.66, 7.966, 2.118], [2.218, 3.113, 8.101], [7.173, 5.791, 6.398], [8.395, 0.111, 1.256], [4.409, 6.908, 5.952], [5.505, 0.013, 0.855], [8.105, 6.981, 0.834], [2.81, 5.977, 2.811], [4.123, 9.012, 1.253], [2.906, 6.204, 1.051], [4.598, 8.032, 7.26], [5.875, 1.464, 1.965], [6.896, 5.706, 1.024], [0.853, 1.864, 8.523], [5.539, 0.84, 9.064], [8.528, 5.043, 1.497], [6.348, 4.244, 6.572], [1.466, 6.885, 3.438], [3.635, 5.374, 8.151], [8.102, 1.641, 9.735], [8.141, 9.653, 9.389], [0.729, 4.276, 7.252], [2.817, 0.187, 8.714], [0.377, 4.709, 1.652], [9.771, 9.364, 2.091], [0.7, 7.744, 2.064], [3.283, 2.15, 9.03], [7.744, 1.555, 1.938], [6.481, 5.009, 9.399], [2.641, 2.008, 5.862], [3.972, 3.291, 0.445], [3.135, 7.452, 3.6], [6.436, 9.21, 9.171], [1.394, 9.073, 1.42], [2.279, 3.374, 9.802], [5.957, 7.773, 8.362], [9.054, 4.353, 8.268], [7.482, 4.841, 7.844], [2.006, 4.742, 8.672], [6.115, 3.748, 8.235], [8.782, 2.457, 3.169], [6.893, 2.562, 0.894], [1.709, 7.375, 7.146], [1.285, 0.94, 6.179], [4.162, 1.22, 6.394], [1.042, 0.232, 8.365], [9.36, 2.685, 9.302], [4.641, 4.06, 7.336], [0.567, 3.05, 2.517], [7.532, 3.507, 2.319], [0.697, 8.522, 7.642], [3.535, 7.593, 0.314], [5.289, 2.034, 0.452], [1.253, 2.537, 6.943], [1.639, 7.502, 0.485], [8.714, 7.037, 8.973], [4.081, 7.273, 2.074], [7.515, 4.121, 0.627], [7.363, 6.724, 7.836], [0.793, 3.205, 0.666], [6.939, 6.722, 9.464], [7.147, 0.8, 8.399], [3.297, 6.835, 7.298], [2.685, 9.178, 0.32], [3.777, 9.525, 7.204], [3.268, 4.888, 0.037], [6.163, 7.382, 6.474], [6.495, 2.28, 9.048], [9.349, 8.753, 8.635], [2.802, 0.039, 1.921], [1.907, 8.72, 3.177], [0.649, 7.257, 8.901], [1.35, 6.069, 1.897], [9.121, 4.181, 2.95], [4.825, 4.62, 9.107], [4.279, 7.088, 8.721], [5.564, 5.662, 5.675], [6.794, 0.026, 2.155], [2.835, 0.258, 5.834], [9.374, 4.303, 0.145], [0.442, 5.474, 8.667]], "H": [[3.819, 7.357, 4.826], [1.533, 2.865, 3.171], [3.053, 4.881, 5.608], [3.203, 4.947, 3.262], [3.925, 3.38, 1.644], [5.137, 1.313, 5.715], [6.674, 8.191, 5.758], [5.306, 1.802, 2.95], [2.961, 9.482, 4.88], [0.807, 6.585, 4.375], [1.077, 7.004, 6.197], [1.322, 9.341, 3.99], [6.599, 3.785, 2.996], [6.739, 9.41, 3.243], [5.183, 6.922, 2.273], [0.646, 2.2, 1.488], [9.115, 4.736, 3.998], [8.663, 2.342, 6.817], [6.106, 5.676, 1.886], [6.658, 3.374, 5.818], [2.672, 2.719, 4.909], [8.085, 5.844, 5.628], [9.305, 8.688, 7.241], [8.563, 2.275, 4.334], [2.805, 1.21, 2.128], [0.299, 0.723, 5.553], [7.398, 0.795, 7.236], [4.53, 9.358, 3.695], [0.884, 4.879, 6.239], [8.128, 7.771, 3.166], [5.627, 5.454, 4.499]]}}, "notes_on_the_results": {"known_limit": "A later test found that the cells of amorphous B₇₄H₂₆ at 1.725 g/cm³ (a packing of 81) have partly unmixed. On average, B is 93% of the atoms in a cell's richer half and 51% in the other, where a random mix would give about 81% and 68%. The means over the cells may therefore depend on their size, and needn't be a uniform film's. "}, "run_times": ["melt and quenches on learned NEPs in LAMMPS, and an anneal on PET-MAD-S 1.6, 6 runs (120 to 122 atoms): 3,674 to 7,812 s each on 4 vCPUs (AMD EPYC, Intel Xeon).", "r²SCAN+rVV10 relaxation in VASP, 4 runs (120 to 122 atoms): 479 to 1,017 s each on 16 vCPUs (AMD EPYC).", "r²SCAN response to a field in VASP (120 atoms): 1,106 s on 16 vCPUs (Intel Xeon).", "a step, with no result: 2,817 s on 16 vCPUs (AMD EPYC).", "r²SCAN+rVV10 force constants in VASP (120 atoms): 530 s on 16 vCPUs (AMD EPYC).", "r²SCAN+rVV10 elastic constants in VASP, 4 runs (120 to 122 atoms): 621 to 978 s each on 16 vCPUs (AMD EPYC, Intel Xeon).", "HSE06 levels in VASP, 2 runs (120 atoms): 51 to 62 s each on 16 vCPUs (AMD EPYC).", "r²SCAN optical spectrum in VASP, 2 runs (120 atoms): 244 to 284 s each on 16 vCPUs (AMD EPYC).", "r²SCAN response to a field in VASP, with no result: 149 s on 16 vCPUs (AMD EPYC)."]}